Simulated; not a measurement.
{"formula": "GaN", "crystal": "GaN", "space_group": "P6_3mc", "property": "how much a point defect lowers the lattice thermal conductivity", "of": {"defect": "Si on N's site", "site": "2b (0.3333, 0.6667, 0.3768)", "charge": -1, "unpaired_electrons": 0, "guest's_distance_from_that_site_in_r²SCAN_Å": 0.02, "masses_amu": {"Si": 28.1, "N": 14.0}, "1e20_per_cm3_as_percent_of_the_atoms": 0.11}, "series": ["Defects on N's site in GaN, at a charge of −1, as scatterers of heat", "Si on N's site in GaN, at each charge, as a scatterer of heat", "Si on N's site in different crystals, at a charge of −1, as a scatterer of heat"], "method": {"programs": "VASP 6.6.1 for the forces, phono3py 4.13 for three-phonon scattering and the Boltzmann equation, FourPhonon 1.3 for four-phonon scattering, and our own scripts for the sum over the three lowest branches, isotope scattering (by Tamura's formula), relaxations, force constants and T-matrix", "steps": ["The defect's spin and starting structure were taken from a separate search of ours in VASP, among several structures. By that search's energies in r²SCAN, set against HSE06's band edges, this is its stable charge for Fermi levels from 1.83 to 3.21 eV above the valence-band top, in a gap of 3.21 eV.", "It was relaxed in r²SCAN in supercells of 72 and 192 sites, and from r²SCAN's structure in HSE06 and in PBEsol in 72, each at that method's own lattice constants, in a uniform background charge. Since one k-point can distort a defect in the small supercell, r²SCAN relaxed it there with 3 symmetric ones, and the force that one alone then leaves was taken out of the other two methods' relaxations. Its distances and stretching constants are given for the large supercell in r²SCAN, and for the small one in the other two.", "In each of those, force constants were calculated for the guest and its first neighbours, and for any far-moved or spin-bearing atoms and their neighbours, by moves of ±0.02 Å, with symmetry used for equivalent atoms. In r²SCAN's small supercell that was done for the nearest 18 atoms, out to about the second neighbours, and every method takes the outer ones' part from there. HSE06 and PBEsol take the change from the small supercell to the large one from r²SCAN. Further out, to about 9 Å, the change in the force constants comes from the defect's strain and the pure crystal's third-order constants.", "Each phonon's rate of scattering is the T-matrix's, which holds to all orders for one defect in an endless crystal (after Mingo and others, 2010). It's averaged over the defect's orientations, multiplied by the concentration, and added to the phonon's other rates. A rate that is given for a frequency is a weighted mean over the phonons within about 12% of it, each scaled to it as the fourth power (or within about 20% and as the square, for the pure crystal's). So near a sharp resonance it can be far from the rate at that very frequency. Mass and bonds interfere, so their separate parts don't add up to the whole. A resonance here is a frequency at which one scattering channel's phase shift rises through an odd multiple of π/2, where that channel scatters as strongly as it can. It may be sharp or very broad, and is counted only if the shift goes on by at least 0.1π before it falls back. The shifts are found with the crystal's spectrum smoothed over about 0.2% of its highest frequency, so a resonance that needs a sharper feature of that spectrum, such as a flat band's edge, isn't counted. In 200 tests on coarser grids of frequencies and wavevectors, 96% gave the same result within 3%. In the others the lowest resonance moved by up to 60%, or was found on only one grid.", "The pure crystal was relaxed in each method, at 0 K and with no thermal expansion. HSE06's was relaxed in r²SCAN with the hybrid's change in the forces and stress added, as found in a supercell of 72 atoms.", "Its harmonic force constants come from moving each atom by ±0.02 Å, in r²SCAN in a supercell of 192 atoms. HSE06's and PBEsol's are those, plus the method's own difference from r²SCAN in 72 atoms. Each supercell has one k-point, away from Γ, and a cutoff of 420 eV. The dipoles' long-range part has VASP's Born charges in PBEsol, and the electronic permittivity in r²SCAN from our DFT code. It's multiplied by 1.05 in HSE06 and 0.91 in PBEsol, as fitted to their distant force constants.", "Its third- and fourth-order constants were fitted to the forces in small, randomly shaken supercells, in r²SCAN and in PBEsol. HSE06 has no fit of its own. It takes r²SCAN's, with the third order multiplied by 0.99, the ratio of the two methods' cubic forces in one shaken supercell.", "The conductivity is the lattice's alone, with three-phonon, four-phonon and natural isotope scattering, and is a mean over directions unless one is named. Relaxation times were summed over a mesh of 10,935 wavevectors, except in the three lowest branches, which our own script summed over 6,000 distinct ones that crowd towards Γ. There the three- and four-phonon rates are interpolated, with the three-phonon ones near Γ calculated on meshes two and four times as fine. For longer waves than were calculated, both are taken to fall as the square of the frequency. What the full solution of the Boltzmann equation adds to the relaxation times' result was taken from a mesh of 2,025 wavevectors, and the tunnelling between branches was added."], "known_error": "This method missed our pass mark against measurements at 300 K. For 11 impurities that give few free carriers, r²SCAN's added thermal resistivity is typically off by a factor of 1.6, either way, where the mark was 1.5. The worst three are off by 2.5 to 3, and the conductivity itself typically by 22%. Of 21 pairs of their samples that differ clearly, 15 are in the right order. A twelfth impurity gave no result. It's much worse for dopants that give free carriers. For five in Si, 3C-SiC and GaN, the measured added resistivity is typically four times r²SCAN's, and can be far more, probably because the carriers' own scattering is left out. So these values aren't those of a crystal with that many free carriers. The change in the force constants is cut off beyond the nearest atoms, in every method alike. Against r²SCAN's own forces for a frozen sound wave, on ten dopants, that put the bonds' part of the scattering off by about 10% in the middle of the acoustic band, and by a typical factor of 1.5 (2.7 at worst) at the lowest frequencies tested, either way. Against published calculations of 12 defects, r²SCAN's added resistivity is within 40% for nine. For three shallow dopants it's about two to four times smaller than theirs, which we haven't explained."}, "results": {"r²SCAN": {"mean_conductivity_at_300_K_without_free_carriers_W_per_m_K": {"pure": 236, "1e17 per cm³": 236, "1e18 per cm³": 233, "1e19 per cm³": 209, "1e20 per cm³": 127, "1e21 per cm³": 49.4}, "defects_per_cm3_that_lower_it_by": {"a tenth": 8.4e+18, "half": 1.2e+20}, "with_1e20_defects_per_cm3": {"fall_at_300_K_percent": 46, "added_thermal_resistivity_at_300_K_m_K_per_kW": 3.7, "conductivity_at_300_K_with_part_of_the_scattering_W_per_m_K": {"the change of mass alone": 230, "the change of the bonds alone": 131}, "other_conductivities_W_per_m_K": {"across c, at 300 K": {"pure": 234, "with_defects": 124}, "along c, at 300 K": {"pure": 241, "with_defects": 132}, "at 200 K": {"pure": 388, "with_defects": 185}, "at 400 K": {"pure": 169, "with_defects": 98.5}, "at 600 K": {"pure": 106, "with_defects": 69.7}, "with boundaries that limit free paths to 20 nm, at 300 K": {"pure": 21.3, "with_defects": 16.0}, "with boundaries that limit free paths to 100 nm, at 300 K": {"pure": 61.5, "with_defects": 35.7}, "with boundaries that limit free paths to 1000 nm, at 300 K": {"pure": 147, "with_defects": 71.8}}, "below_which_half_of_the_heat_is_carried_by_relaxation_times_at_300_K": {"frequency_THz": {"pure": 3.5}, "free_path_nm": {"pure": 350}}, "mean_scattering_rates_of_phonons_at_300_K_per_ns": {"1 THz": {"by_the_defects": 0.083, "by_their_mass_alone": 0.0018, "by_their_bonds_alone": 0.079, "in_the_pure_crystal": 1.3}, "1.5 THz": {"by_the_defects": 0.46, "by_their_mass_alone": 0.0092, "by_their_bonds_alone": 0.42, "in_the_pure_crystal": 2.2}, "2 THz": {"by_the_defects": 1.7, "by_their_mass_alone": 0.029, "by_their_bonds_alone": 1.5, "in_the_pure_crystal": 3.9}, "3 THz": {"by_the_defects": 17, "by_their_mass_alone": 0.16, "by_their_bonds_alone": 13, "in_the_pure_crystal": 12}, "4 THz": {"by_the_defects": 110, "by_their_mass_alone": 0.66, "by_their_bonds_alone": 91, "in_the_pure_crystal": 30}, "6 THz": {"by_the_defects": 71, "by_their_mass_alone": 0.84, "by_their_bonds_alone": 69, "in_the_pure_crystal": 27}}}, "lowest_resonance": {"frequency_THz": 4.0}, "the_guest's_neighbours": [{"to": "4 Ga", "distance_Å": 2.19, "stretching_constant_eV_per_Å2": 14.6}], "N's_neighbours_in_the_pure_crystal": [{"to": "4 Ga", "distance_Å": 1.95, "stretching_constant_eV_per_Å2": 8.2}], "principal_stiffnesses_against_moving_that_atom_alone_eV_per_Å2": {"Si": [23.2, 23.2, 23.8], "N in the pure crystal": [19.4, 19.4, 19.5]}}, "HSE06": {"mean_conductivity_at_300_K_without_free_carriers_W_per_m_K": {"pure": 234, "1e17 per cm³": 234, "1e18 per cm³": 231, "1e19 per cm³": 207, "1e20 per cm³": 126, "1e21 per cm³": 49.1}, "defects_per_cm3_that_lower_it_by": {"a tenth": 8.3e+18, "half": 1.2e+20}, "with_1e20_defects_per_cm3": {"fall_at_300_K_percent": 46, "added_thermal_resistivity_at_300_K_m_K_per_kW": 3.7, "conductivity_at_300_K_with_part_of_the_scattering_W_per_m_K": {"the change of mass alone": 229, "the change of the bonds alone": 129}, "other_conductivities_W_per_m_K": {"across c, at 300 K": {"pure": 235, "with_defects": 124}, "along c, at 300 K": {"pure": 234, "with_defects": 129}, "at 200 K": {"pure": 390, "with_defects": 184}, "at 400 K": {"pure": 167, "with_defects": 97.5}, "at 600 K": {"pure": 104, "with_defects": 68.7}, "with boundaries that limit free paths to 20 nm, at 300 K": {"pure": 21.5, "with_defects": 16.0}, "with boundaries that limit free paths to 100 nm, at 300 K": {"pure": 60.9, "with_defects": 35.1}, "with boundaries that limit free paths to 1000 nm, at 300 K": {"pure": 144, "with_defects": 69.5}}, "below_which_half_of_the_heat_is_carried_by_relaxation_times_at_300_K": {"frequency_THz": {"pure": 3.4}, "free_path_nm": {"pure": 370}}, "mean_scattering_rates_of_phonons_at_300_K_per_ns": {"1 THz": {"by_the_defects": 0.088, "by_their_mass_alone": 0.0017, "by_their_bonds_alone": 0.084, "in_the_pure_crystal": 1.2}, "1.5 THz": {"by_the_defects": 0.48, "by_their_mass_alone": 0.0087, "by_their_bonds_alone": 0.45, "in_the_pure_crystal": 2.1}, "2 THz": {"by_the_defects": 1.8, "by_their_mass_alone": 0.028, "by_their_bonds_alone": 1.6, "in_the_pure_crystal": 3.9}, "3 THz": {"by_the_defects": 18, "by_their_mass_alone": 0.14, "by_their_bonds_alone": 13, "in_the_pure_crystal": 12}, "4 THz": {"by_the_defects": 110, "by_their_mass_alone": 0.58, "by_their_bonds_alone": 95, "in_the_pure_crystal": 30}, "6 THz": {"by_the_defects": 74, "by_their_mass_alone": 0.82, "by_their_bonds_alone": 72, "in_the_pure_crystal": 29}}}, "lowest_resonance": {"frequency_THz": 4.0}, "the_guest's_neighbours": [{"to": "3 Ga", "distance_Å": 2.17, "stretching_constant_eV_per_Å2": 15.7}, {"to": "1 Ga", "distance_Å": 2.2, "stretching_constant_eV_per_Å2": 14.2}], "N's_neighbours_in_the_pure_crystal": [{"to": "3 Ga", "distance_Å": 1.94, "stretching_constant_eV_per_Å2": 8.1}, {"to": "1 Ga", "distance_Å": 1.95, "stretching_constant_eV_per_Å2": 7.6}], "principal_stiffnesses_against_moving_that_atom_alone_eV_per_Å2": {"Si": [23.1, 23.1, 23.9], "N in the pure crystal": [19.4, 19.7, 19.7]}}, "PBEsol": {"mean_conductivity_at_300_K_without_free_carriers_W_per_m_K": {"pure": 221, "1e17 per cm³": 220, "1e18 per cm³": 217, "1e19 per cm³": 193, "1e20 per cm³": 114, "1e21 per cm³": 43.3}, "defects_per_cm3_that_lower_it_by": {"a tenth": 7.5e+18, "half": 1.1e+20}, "with_1e20_defects_per_cm3": {"fall_at_300_K_percent": 49, "added_thermal_resistivity_at_300_K_m_K_per_kW": 4.3, "conductivity_at_300_K_with_part_of_the_scattering_W_per_m_K": {"the change of mass alone": 215, "the change of the bonds alone": 117}, "other_conductivities_W_per_m_K": {"across c, at 300 K": {"pure": 220, "with_defects": 112}, "along c, at 300 K": {"pure": 223, "with_defects": 118}, "at 200 K": {"pure": 367, "with_defects": 165}, "at 400 K": {"pure": 157, "with_defects": 88.9}, "at 600 K": {"pure": 97.0, "with_defects": 62.8}, "with boundaries that limit free paths to 20 nm, at 300 K": {"pure": 20.6, "with_defects": 15.3}, "with boundaries that limit free paths to 100 nm, at 300 K": {"pure": 58.6, "with_defects": 33.3}, "with boundaries that limit free paths to 1000 nm, at 300 K": {"pure": 138, "with_defects": 64.7}}, "below_which_half_of_the_heat_is_carried_by_relaxation_times_at_300_K": {"frequency_THz": {"pure": 3.4}, "free_path_nm": {"pure": 350}}, "mean_scattering_rates_of_phonons_at_300_K_per_ns": {"1 THz": {"by_the_defects": 0.12, "by_their_mass_alone": 0.0019, "by_their_bonds_alone": 0.11, "in_the_pure_crystal": 1.3}, "1.5 THz": {"by_the_defects": 0.66, "by_their_mass_alone": 0.0098, "by_their_bonds_alone": 0.61, "in_the_pure_crystal": 2.4}, "2 THz": {"by_the_defects": 2.6, "by_their_mass_alone": 0.031, "by_their_bonds_alone": 2.3, "in_the_pure_crystal": 4.1}, "3 THz": {"by_the_defects": 36, "by_their_mass_alone": 0.17, "by_their_bonds_alone": 24, "in_the_pure_crystal": 13}, "4 THz": {"by_the_defects": 100, "by_their_mass_alone": 0.78, "by_their_bonds_alone": 110, "in_the_pure_crystal": 33}, "6 THz": {"by_the_defects": 72, "by_their_mass_alone": 0.78, "by_their_bonds_alone": 70, "in_the_pure_crystal": 29}}}, "lowest_resonance": {"frequency_THz": 3.7}, "the_guest's_neighbours": [{"to": "3 Ga", "distance_Å": 2.17, "stretching_constant_eV_per_Å2": 15.1}, {"to": "1 Ga", "distance_Å": 2.19, "stretching_constant_eV_per_Å2": 13.7}], "N's_neighbours_in_the_pure_crystal": [{"to": "4 Ga", "distance_Å": 1.95, "stretching_constant_eV_per_Å2": 7.9}], "principal_stiffnesses_against_moving_that_atom_alone_eV_per_Å2": {"Si": [21.8, 21.8, 22.5], "N in the pure crystal": [18.3, 18.5, 18.5]}}}, "agreement": "At 300 K, 1e20 of these defects per cm³ lower the mean conductivity by 46% in r²SCAN, 46% in HSE06 and 49% in PBEsol. So the methods agree closely on the added resistivity, whose largest value is 1.17 times the smallest. Beside that of the N that it replaces, the guest's mean stiffness is 20% higher in r²SCAN, 19% higher in HSE06 and 20% higher in PBEsol. In every method the change of the bonds alone scatters more than that of mass. The lowest resonance is at 4.0 THz in r²SCAN, 4.0 THz in HSE06 and 3.7 THz in PBEsol.", "structure": {"host": {"cell_in_Å": {"r²SCAN": {"a": 3.189, "c": 5.193}, "HSE06": {"a": 3.184, "c": 5.18}, "PBEsol": {"a": 3.181, "c": 5.182}}, "sites_in_r²SCAN": [["Ga", "2b", 0.3333, 0.6667, 0.0], ["N", "2b", 0.3333, 0.6667, 0.3768]], "starting_structure": "a calculated one from the Materials Project"}, "the_guest's_place_in_r²SCAN_as_fractions_of_the_cell": [0.332, 0.666, 0.372], "nearby_atoms_in_r²SCAN_in_Å_from_the_guest_with_x_along_a_and_y_in_the_plane_of_a_and_b": [["Si", 0.0, 0.0, 0.0], ["Ga", 1.78, -1.02, 0.75], ["Ga", -1.78, -1.02, 0.75], ["Ga", 0.0, 2.05, 0.75], ["Ga", 0.0, 0.0, -2.2], ["Ga", 0.0, 0.0, 3.19], ["N", 1.65, -2.84, 0.02], ["N", -1.63, 2.85, 0.02], ["N", 3.29, -0.01, 0.02], ["N", 1.64, 2.85, 0.02], ["N", -3.29, -0.01, 0.02], ["N", -1.65, -0.95, -2.69], ["N", -1.65, -2.84, 0.02], ["N", 1.65, -0.95, -2.69], ["N", 0.0, 1.91, -2.69], ["N", 1.66, -0.95, 2.72], ["N", 0.0, 1.91, 2.72], ["N", -1.65, -0.95, 2.72]]}, "notes": {"on all the methods": ["These values are for this defect alone, spread at random, with no clusters or precipitates. The higher concentrations may be far more than the crystal can dissolve.", "A charged defect comes with free carriers or with other defects that balance its charge, and their own scattering is left out, as is any heat that carriers conduct. For a shallow dopant, the free carriers can scatter more than the dopant does.", "The charge's pull on the ions is included only within the supercell. In 16 tests in r²SCAN, carrying it on to 11 Å by Coulomb's law typically raised the added resistivity by about 10% (from −4 to +21%), so it's probably a little low here, unless other charges screen that pull. The rates at the lowest frequencies typically rose by half, and at most nearly threefold, while some others fell. In 56 more tests it moved the lowest resonance by over 10% in about a tenth, and at most by a factor of two.", "Spin–orbit coupling is left out.", "In r²SCAN, the added resistivity at 1e20 per cm³ changes by 1.6% without the finest mesh of wavevectors, by relaxation times, and by 21% if the second neighbours' own force constants come from the strain alone. So the change in the bonds reaches far, and some of it probably lies beyond the atoms that were moved.", "The pure crystal's own force constants and scattering rates were calculated once beforehand, in 599 core-hours, which the runs below leave out.", "VASP prints its BRMIX warning once in a charged cell's first, rough run, since that starts from neutral atoms' density. That one is harmless."]}, "run_times": ["r²SCAN relaxation in VASP, 2 runs (72 to 192 atoms): 968 to 2,751 s each on 32 vCPUs (AMD EPYC, Intel Xeon).", "r²SCAN relaxation in VASP (72 atoms): 213 s on 16 vCPUs (AMD EPYC).", "r²SCAN force constants in VASP, 2 runs (72 atoms): 1,618 to 2,569 s each on 16 vCPUs (AMD EPYC).", "the change in the force constants, and the supercell's stability, 4 runs: 1 to 2 s each on 4 vCPUs (AMD EPYC, Intel Xeon).", "r²SCAN force constants in VASP, 3 runs (192 atoms): 2,250 to 2,785 s each on 32 vCPUs (AMD EPYC, Intel Xeon).", "the T-matrix, and the Boltzmann equation in phono3py, 3 runs: 229 to 554 s each on 16 vCPUs (AMD EPYC, Intel Xeon).", "the scattering's phase shifts, for any resonances, 3 runs: 65 to 77 s each on 16 vCPUs (AMD EPYC, Intel Xeon).", "HSE06 relaxation in VASP (72 atoms): 1,363 s on 32 vCPUs (Intel Xeon).", "HSE06 force constants in VASP, 3 runs (72 atoms): 1,312 to 1,900 s each on 32 vCPUs (AMD EPYC, Intel Xeon).", "PBEsol relaxation in VASP (72 atoms): 157 s on 16 vCPUs (Intel Xeon).", "PBEsol force constants in VASP (72 atoms): 745 s on 16 vCPUs (AMD EPYC)."]}